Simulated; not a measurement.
{"reaction": "Co(CO)4 → Co(CO)3 + CO", "what": "Loss of CO from tetracarbonylcobalt as a neutral molecule, in the gas", "ligands": {"CO": "carbonyl"}, "about": "Each species is calculated as one uncharged molecule in vacuum, in its lowest form found, whatever its form in a real solid, liquid or vapour. Molecules are chosen to fill series, and some have never been made.", "series": ["Loss of CO from M(CO)4 as a neutral molecule, in the gas"], "method": {"program": "The DFT code, in Gaussian basis sets, with all electrons and scalar relativity (X2C).", "structures": "Shapes, conformers and spins were searched with the learned potential OrbMol-v2. The lowest few of each spin were then relaxed in PBE0-D3(BJ), which also gave the harmonic vibrations. That used x2c-TZVPPall on C and H, and the energies' basis on other atoms.", "energies": "Single points on those structures, each with a search for lower electronic states, in x2c-TZVPPall (quadruple zeta from K on) with added diffuse functions, and with no counterpoise correction. Open shells are unrestricted, and so is a singlet where that lowers it. Each species has the spin that is lowest in ωB97M-V, which is the main method. ωB97M(2) is a double hybrid. Its second-order term can fail badly for a partly filled d shell, above all in the first row.", "CCSD(T)": "On restricted Hartree–Fock orbitals, in x2c-TZVPPall, plus MP2's change on going to x2c-QZVPPall with added diffuse functions. Hf to Hg instead have cc-pwCVTZ-PP and cc-pwCVQZ-PP, with core potentials. The valence is correlated, with any shells just under it, and the rest is frozen. It isn't extrapolated to a complete basis.", "thermal_terms": "An ideal gas at 1 bar, of rigid rotors with PBE0-D3(BJ)'s unscaled harmonic vibrations. The entropy of modes under about 100 cm⁻¹ is damped by Grimme's formula. Only one conformer counts, so entropies and free energies of floppy molecules are rough. All the methods share these terms, and the spin–orbit shift.", "charges_and_bond_orders": "Intrinsic charges and spin populations come from the DFT code's own form of intrinsic atomic orbitals, and bond orders are Wiberg–Mayer indices in similar orbitals.", "spin_orbit_coupling": "Only degenerate radicals' first-order lowering is counted, from their PBE0 orbitals, or for a free atom from the DFT code's built-in PBE atom."}, "check_against_measurements": "On 25 measured binding enthalpies of neutral ligands (mostly CO on transition metals, and amines and ethers on group 13), ωB97M-V is off by a mean of 13 kJ/mol (12%), and misses the marks that were set beforehand. Its changes between like molecules are 52% off, and 23 of the 27 clear ones have the right sign. The other methods' mean errors are PBE0-D3(BJ) 14% (a miss), r²SCAN-D4 17% (a miss), ωB97M(2) 27% (a miss), CCSD(T) 9.9% on 18. CCSD(T)'s leaves out 2 cases with a free Cu atom or opposed spins, withheld by a rule made after this check showed that such values can be far off.", "check_of_the_search": "Of 139 random reactions that were searched again, with 2.5 times the effort and other random starts, 0 of 263 species and 2 of 32 saddles came out over 4 kJ/mol lower. The largest fall in a barrier was 41 kJ/mol (13%). The reaction enthalpies moved by a mean of 0.1 kJ/mol (0.04%). That leaves out 1 whose repeat hadn't ended.", "doubts": ["Some of these results are doubtful; see the notes after them."], "products_less_reactants": {"enthalpy_at_298_K_kJ_per_mol": {"ωB97M-V": 104.3, "PBE0-D3(BJ)": 124.0, "r²SCAN-D4": 154.0, "ωB97M(2)": 194.0, "CCSD(T)": 140.6}, "agreement": "The 5 values agree on its sign. They span 90 kJ/mol, or 86% of ωB97M-V's.", "its_parts_kJ_per_mol": {"ωB97M-V electronic energy": 110.6, "spin–orbit shift": 0.0, "PBE0-D3(BJ) zero-point energy": -8.9, "heating to 298 K": 2.7}, "PBE0-D3(BJ)_entropy_at_298_K_J_per_mol_K": 149, "ωB97M-V_Gibbs_energy_at_1_bar_kJ_per_mol": {"298 K": 60, "500 K": 29, "700 K": -2}, "D3(BJ)_dispersion's_part_of_PBE0's_value_kJ_per_mol": 7.7}, "the_broken_bond_in_PBE0-D3(BJ)": {"ligand": "CO", "distances_Å": {"Co–C": 1.819}, "bond_order": 0.69, "relaxed_force_constant_N_per_m": 206, "ligand's_intrinsic_charge_e": -0.15, "ligand's_Bader_charge_e": -0.13, "electronic_energy_to_part_the_unrelaxed_fragments_kJ_per_mol": 152, "their_relaxation_afterwards_kJ_per_mol": {"the rest": -21, "the ligand": -1}}, "ceilings_on_the_rate": {"method": "A rough ceiling, as no path was searched: the equilibrium constant, times the rate at which the two products would rejoin if every collision of hard spheres 5 Å across did so, and at most kT/h. A barrier to rejoining, a change of spin or the need to line up makes the real rate lower, perhaps by powers of ten. It's the forward rate alone, in the high-pressure limit, so a small molecule at a reactor's pressure can be far slower, and a surface far faster. The rates aren't checked against measurements, and an error of 10 kJ/mol changes one 8-fold at 300 °C. The methods share their entropies, whose error can be tenfold too, and isn't in the spread.", "200 °C": {"log10_of_the_rate_per_s": {"ωB97M-V": 6.2, "PBE0-D3(BJ)": 4.1, "r²SCAN-D4": 0.8, "ωB97M(2)": -3.7, "CCSD(T)": 2.2}, "spread_across_methods_in_powers_of_ten": 9.9, "in_ωB97M-V": {"set_by": "the products' parting", "ΔH_kJ_per_mol": 103, "log10_of_the_prefactor_of_exp(−ΔH/RT)_per_s": 17.6}}, "300 °C": {"log10_of_the_rate_per_s": {"ωB97M-V": 8.2, "PBE0-D3(BJ)": 6.4, "r²SCAN-D4": 3.7, "ωB97M(2)": 0.1, "CCSD(T)": 4.9}, "spread_across_methods_in_powers_of_ten": 8.2, "in_ωB97M-V": {"set_by": "the products' parting", "ΔH_kJ_per_mol": 102, "log10_of_the_prefactor_of_exp(−ΔH/RT)_per_s": 17.5}}, "400 °C": {"log10_of_the_rate_per_s": {"ωB97M-V": 9.6, "PBE0-D3(BJ)": 8.1, "r²SCAN-D4": 5.8, "ωB97M(2)": 2.7, "CCSD(T)": 6.8}, "spread_across_methods_in_powers_of_ten": 7.0, "in_ωB97M-V": {"set_by": "the products' parting", "ΔH_kJ_per_mol": 101, "log10_of_the_prefactor_of_exp(−ΔH/RT)_per_s": 17.5}}}, "species": [{"species": "Co(CO)4", "name": "tetracarbonylcobalt", "formula": "C4CoO4", "spin": "doublet", "⟨S²⟩_in_ωB97M-V": 0.78, "starts_relaxed": {"by the learned potential": 16, "by DFT, until clearly higher": 2}, "in_PBE0-D3(BJ)": {"bonds_to_the_centre": [{"ligand": "CO", "count": 3, "distances_Å": {"Co–C": 1.809}, "bond_order": 0.68, "relaxed_force_constant_N_per_m": 240, "ligand's_intrinsic_charge_e": -0.17}, {"ligand": "CO", "count": 1, "distances_Å": {"Co–C": 1.819}, "bond_order": 0.69, "relaxed_force_constant_N_per_m": 206, "ligand's_intrinsic_charge_e": -0.15}], "angles_degrees": {"C–Co–C": [98, 99, 118]}, "centre's_charge_e": {"intrinsic": 0.67, "Bader": 0.63}, "centre's_intrinsic_spin_population": 0.98, "dipole_moment_D": 0.36, "highest_filled_level_eV": -7.06, "orbital_gap_eV": 3.74, "zero_point_energy_kJ_per_mol": 84.7, "entropy_at_298_K_J_per_mol_K": 410, "strongest_harmonic_infrared_bands_[cm⁻¹,km/mol]": [[446, 22], [482, 23], [516, 185], [2121, 2592], [2133, 753]], "atoms_Å": "Co 0.000 0.000 0.000; C -1.481 -0.286 1.000; O -2.416 -0.495 1.609; C 1.608 -0.307 0.771; O 2.618 -0.530 1.238; C -0.090 1.251 -1.305; O -0.149 2.009 -2.148; C -0.088 -1.485 -1.046; O -0.144 -2.411 -1.698"}}, {"species": "Co(CO)3", "name": "tricarbonylcobalt", "formula": "C3CoO3", "spin": "doublet", "⟨S²⟩_in_ωB97M-V": 0.805, "starts_relaxed": {"by the learned potential": 16, "by DFT, until clearly higher": 5}, "in_PBE0-D3(BJ)": {"bonds_to_the_centre": [{"ligand": "CO", "count": 3, "distances_Å": {"Co–C": 1.806}, "bond_order": 0.74, "relaxed_force_constant_N_per_m": 245, "ligand's_intrinsic_charge_e": -0.21}], "angles_degrees": {"C–Co–C": [120]}, "centre's_charge_e": {"intrinsic": 0.63, "Bader": 0.65}, "centre's_intrinsic_spin_population": 1.31, "dipole_moment_D": 0.0, "highest_filled_level_eV": -6.58, "orbital_gap_eV": 3.7, "zero_point_energy_kJ_per_mol": 62.4, "entropy_at_298_K_J_per_mol_K": 361, "strongest_harmonic_infrared_bands_[cm⁻¹,km/mol]": [[486, 148], [498, 3], [523, 84], [2099, 3014]], "atoms_Å": "Co 0.000 0.000 0.000; C 0.825 -1.053 -1.214; O 1.346 -1.716 -1.978; C 0.044 1.796 -0.185; O 0.071 2.928 -0.302; C -0.869 -0.743 1.398; O -1.418 -1.211 2.278"}}, {"species": "CO", "name": "carbon monoxide", "formula": "CO", "smiles": "[C-]#[O+]", "spin": "singlet"}], "notes_on_the_results": {"doubts": ["ωB97M-V's reaction energy is 36 kJ/mol below CCSD(T)'s 147 (both electronic), so the main value is unsure.", "The reaction energy by ωB97M(2) lies 40 kJ/mol outside the range of ωB97M-V, PBE0-D3(BJ) and r²SCAN-D4. Either side may be wrong, as where one determinant describes a species badly."]}, "run_times": ["search over shapes, conformers and spins, with the learned potential OrbMol-v2, 3 runs (2 to 9 atoms): 11 to 46 s each on 4 vCPUs (AMD EPYC, Intel Xeon).", "PBE0-D3(BJ) relaxations and vibrations, in the DFT code, 3 runs (2 to 9 atoms): 6 to 779 s each on 4 vCPUs (AMD EPYC).", "single points in four functionals, with PBE0's charges and bond orders, in the DFT code, 3 runs (2 to 9 atoms): 9 to 145 s each on 4 vCPUs (AMD EPYC).", "CCSD(T) in a triple-zeta basis, and MP2 in a quadruple-zeta one, in the DFT code, in which at least one calculation stopped for want of memory (9 atoms): 637 s on 16 vCPUs (AMD EPYC).", "CCSD(T) in a triple-zeta basis, and MP2 in a quadruple-zeta one, in the DFT code (9 atoms): 1,390 s on 32 vCPUs (AMD EPYC).", "CCSD(T) in a triple-zeta basis, and MP2 in a quadruple-zeta one, in the DFT code, in which at least one calculation stopped for want of memory (7 atoms): 289 s on 8 vCPUs (AMD EPYC).", "CCSD(T) in a triple-zeta basis, and MP2 in a quadruple-zeta one, in the DFT code (7 atoms): 1,082 s on 16 vCPUs (AMD EPYC).", "CCSD(T) in a triple-zeta basis, and MP2 in a quadruple-zeta one, in the DFT code (2 atoms): 3 s on 4 vCPUs (AMD EPYC).", "PBE0-D3(BJ) single points of the two unrelaxed fragments, in the DFT code (7 atoms): 10 s on 4 vCPUs (AMD EPYC)."]}